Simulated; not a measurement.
{"formula": "ZnGa2Se4", "space_group": "I-4", "property": "relaxed structure and ground state", "method": {"name": "OFR2", "program": "VASP 6.6.1", "in_general": "The crystal is relaxed with density functional theory in VASP, a plane-wave PAW code, using OFR2, a meta-GGA functional that takes the density's Laplacian in place of the orbitals' kinetic energy, with spin. DFT starts from a learned potential's guess (PET-MAD or PET-OMat) where that lies near the starting structure, and from the starting structure too where the guess goes far. A few collinear magnetic orders are tried wherever a moment survives, and the relaxation keeps the starting symmetry unless such an order lowers it. All this is at 0 K, for perfectly ordered crystals, without zero-point energy, spin–orbit coupling, a Hubbard U or long-range dispersion forces. VASP gives the energies, forces and stresses, and our own optimiser moves the atoms and the cell, with the stress corrected for the finite cutoff. In our tests 14 of 17 magnets with up to four atoms gave a result, for 4 to 38 core-hours each, and most larger ones hadn't after three hours on 16 CPUs. Its stress missed its energy's slope by enough to move the volumes of elemental H, Mn and Fe by 4 to 5%, and its forces on Zr were noisy by up to 0.08 eV/Å. Two elements that it doesn't take here converged in it to energies that seem too low by over 0.1 eV per atom, and a compound could do the same.", "caveats": ["In our tests this functional took one or more elements, which it isn't run on, to energies that seem too low by over 0.1 eV per atom. A compound could do the same."]}, "structure": {"cell": {"a": 5.512, "c": 10.861}, "sites": [["Zn", "2a", 0, 0, 0], ["Ga", "2b", 0, 0, 0.5], ["Ga", "2c", 0, 0.5, 0.25], ["Se", "8g", 0.2331, 0.2618, 0.6336]], "relaxed_in": "OFR2", "starting_structure": "a calculated one from the Materials Project", "before_relaxation": {"space_group": "I-4", "cell": {"a": 5.561, "c": 10.953}, "sites": [["Zn", "2a", 0, 0, 0], ["Ga", "2b", 0, 0, 0.5], ["Ga", "2c", 0, 0.5, 0.25], ["Se", "8g", 0.2357, 0.2572, 0.6322]]}}, "values": {"volume_Å3_per_atom": 23.57, "density_g_per_cm3": 5.24, "formation_energy_eV_per_atom": -0.685, "band_gap_eV": 1.73, "least_direct_gap_eV": 1.73, "magnetic_order": "none"}, "notes_on_the_results": {"notes": ["Relaxed ZnGa₂Se₄: space group I-4, 7 atoms in the primitive cell, 23.57 Å³ per atom, 5.24 g/cm³", "Neighbours: Zn has 4 Se at 2.45 Å [ZnSe₄ tetrahedron]. Ga1 has 4 Se at 2.42 Å [GaSe₄ tetrahedron]. Ga2 has 4 Se at 2.42 Å [GaSe₄ tetrahedron, angles 106 to 117°]. Se has 2 Ga at 2.42 Å and 1 Zn at 2.45 Å. The shortest Zn–Ga distance is 3.87 Å and Ga–Ga 3.87 Å.", "Formation energy: −0.685 eV per atom, from hcp Zn (space group P6_3/mmc), α-Ga (space group Cmce) and trigonal Se (space group P3_121).", "Magnetism: no moments survive from a start with parallel spins.", "Band gap (OFR2): 1.73 eV, direct, at Γ."]}, "run_times": {"this_calculation": ["VASP, OFR2 single point, 2 runs (7 atoms): 56 s (32 k-points, spin-polarised, light settings) and 92 s (128 k-points) on 4 vCPUs.", "The learned potential PET-OMat, finite-difference Hessian to precondition DFT's relaxation (7 atoms): 8 s on 4 vCPUs (AMD EPYC).", "VASP, OFR2 relaxation (7 atoms, 32 k-points, 3 steps): 1.8 min on 16 vCPUs (AMD EPYC).", "VASP, OFR2 single point with band energies (7 atoms, 4×4×4 k-mesh, bands at 93 k-points): 1.8 min on 16 vCPUs (Intel Xeon).", "Together these used 67 vCPU-minutes."]}}